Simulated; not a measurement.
{"formula": "CaS", "space_group": "Fm-3m", "property": "the electronic and static permittivities, Born charges and optical vibrations at Γ", "method": {"name": "the dielectric response, starting from the crystal as relaxed in PBE0", "program": "our DFT code", "run_in": "PBE0", "as_run": ["Our DFT code calculated the response to a field and the vibrations at Γ by perturbation theory in PBE0, for the relaxed crystal."], "by_quantity": ["birefringence: PBE0, of the electrons alone, at long wavelengths; in size", "refractive index: PBE0, of the electrons alone, at long wavelengths"], "in_general": "Perturbation theory gives the electronic permittivity and, except in most magnets, the Born charges. Where it can't take the ground state's functional, another stands in. Harmonic vibrations give the ions' part. Against measurements, r²SCAN's electronic permittivity was typically 5% off (HSE06's 2%), at worst 31% high or 66% low, and the top frequency 3%. Across 120 crystals, r²SCAN's static permittivity was typically 4% off below 20, and 21% above. Our DFT code gives the electrons' response and force constants. A repeat uses VASP. Our own scripts take slopes where runs give only forces or Berry phases, impose symmetry and sum rules, find the modes, and apply Gonze and Lee's formulas."}, "notes": ["Our DFT code calculated the response to a field and the vibrations at Γ by perturbation theory in PBE0, for the relaxed crystal."], "structure": {"cell": {"a": 5.696}, "sites": [["Ca", "4a", 0, 0, 0], ["S", "4b", 0.5, 0.5, 0.5]], "relaxed_in": "PBE0", "starting_structure": "a measured one from the Crystallography Open Database"}, "values": {"electronic_permittivity": 4.4, "static_permittivity": 10.7, "refractive_index": 2.098, "birefringence": 0, "lowest_optical_vibration_at_Γ_in_cm⁻¹": 226, "highest_vibration_at_Γ_without_the_longitudinal_shift_in_cm⁻¹": 226, "highest_vibration_at_Γ_with_the_longitudinal_shift_in_cm⁻¹": 351}, "notes_on_the_results": {"notes": ["Electronic permittivity ε∞, with the ions held: 4.40. Well below the gap and above the vibrations, the mean gives a refractive index of 2.098.", "Born charges in e, as means over directions: Ca +2.31, S −2.31.", "Static permittivity, with the ions free and the cell held: 10.7. The ions' part comes from the vibration at 226 cm⁻¹, whose kinetic energy is 56% S and 44% Ca.", "Optical vibrations at Γ, without the longitudinal shift, in cm⁻¹: 226* (×3). Those marked * are infrared-active. With the field that a long polar wave brings, the highest frequency in any direction is 351 cm⁻¹."]}, "run_times": {"this_calculation": ["Our DFT code, PBE0 DFPT Γ-point phonons with their ground state (2 atoms, 6×6×6 k-mesh): 13 s on 16 vCPUs (AMD EPYC).", "Our DFT code, PBE0 single point (2 atoms, 4×4×4 k-mesh): 3 s on 16 vCPUs (AMD EPYC).", "Our DFT code, PBE0 DFPT permittivity and Born charges with their ground state, 2 runs (2 atoms): 4 s (4×4×4 k-mesh) and 25 s (6×6×6 k-mesh) on 16 vCPUs.", "Together these used 12 vCPU-minutes."]}}